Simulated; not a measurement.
{"formula": "Y5BiS4", "space_group": "C2/m", "property": "Bader charges", "method": {"name": "r²SCAN, with Bader's analysis of the density", "program": "our DFT code", "known_error": "In our tests on over 100 crystals, our DFT code's and VASP's mean charges of an element differed by 0.01 e in the median, and by about 0.3 e at most, in perchlorates, where our DFT code's match a calculation with all the electrons."}, "notes": ["A Bader charge is not an oxidation state: in a salt it's usually smaller, and in an alloy it also counts how the atoms share the space.", "Our own script averages the atoms' charges, and gives any maximum of the density on a bond between two like atoms of a non-metal or metalloid to those atoms.", "Electrons between the atoms, as in an electride, count as an atom's unless the density has a maximum there.", "The values leave out spin–orbit coupling."], "structure": {"cell": {"a": 13.299, "b": 4.019, "c": 9.903, "beta": 119.24}, "sites": [["Y", "2a", 0, 0, 0], ["Y", "4i", 0.2093, 0, 0.8193], ["Y", "4i", 0.3913, 0, 0.6191], ["Bi", "2c", 0, 0, 0.5], ["S", "4i", 0.2044, 0, 0.2921], ["S", "4i", 0.4056, 0, 0.1023]], "relaxed_in": "r²SCAN", "starting_structure": "a calculated one from the Alexandria database"}, "values": {"mean_charges_e": {"Y": 1.71, "Bi": -1.7, "S": -1.72}, "mean_basin_volumes_Å3": {"Y": 15.9, "Bi": 39.0, "S": 28.1}}, "ground_state": {"method": "r²SCAN", "program": "our DFT code", "energy_above_hull_meV_per_atom": 68, "magnetic_order": "none"}, "run_times": {"this_property": ["Our DFT code, r²SCAN single point with Bader charges (10 atoms, 400 k-points): 9 s on 16 vCPUs (AMD EPYC)."]}}